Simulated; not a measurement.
{"formula": "YMgIr2Ga2", "space_group": "P-3m1", "property": "electric field gradients and quadrupole couplings", "method": {"name": "r²SCAN", "program": "dft", "known_error": "These runs use's own PAW data, which differ from the ground state's."}, "notes": ["The gradients are for atoms at rest. Vzz is the tensor's principal value of largest size. A coupling is the size of eQVzz/h, for the isotope's tabulated quadrupole moment Q (Stone, IAEA, INDC(NDS)-0833, 2021).", "Spin–orbit coupling is left out, which can move the gradients at and beside Ir. In our tests it moved some heavy elements' by next to nothing, and Bi's in Bi₂Se₃ by over half."], "caution": "Some of these results are doubtful; see the notes after them.", "values": {"sites": {"Y": {"Vzz_1e21_V_per_m2": -3.53, "asymmetry": 0.0}, "Mg": {"Vzz_1e21_V_per_m2": 1.65, "asymmetry": 0.0, "isotope": "25Mg", "quadrupole_coupling_size_MHz": 7.92, "highest_NQR_line_MHz": 2.38}, "Ir": {"Vzz_1e21_V_per_m2": 12.1, "asymmetry": 0.0, "Vzz_axis": "along c (towards a neighbouring Ga)", "isotope": "191Ir", "quadrupole_coupling_size_MHz": 238, "highest_NQR_line_MHz": 119}, "Ga": {"Vzz_1e21_V_per_m2": 7.58, "asymmetry": 0.0, "isotope": "69Ga", "quadrupole_coupling_size_MHz": 31.3, "highest_NQR_line_MHz": 15.7}}}, "structure": {"cell": {"a": 4.316, "c": 6.544}, "sites": [["Y", "1a", 0, 0, 0], ["Mg", "1b", 0, 0, 0.5], ["Ir", "2d", "1/3", "2/3", 0.3224], ["Ga", "2d", "1/3", "2/3", 0.7197]], "relaxed_in": "r²SCAN", "starting_structure": "a calculated one from the Alexandria database"}, "ground_state": {"method": "r²SCAN", "program": "dft", "energy_above_hull_meV_per_atom": 18, "magnetic_order": "none"}, "notes_on_the_results": {"notes": ["By Löwdin's projections in the DFT code, Ir's d orbitals hold 8.28 electrons, and dxy + dx²−y² − (dxz + dyz)/2 − dz² is +0.09, with z along the axis of Vzz. These counts move charge from anions to cations, so they compare only between sites with like neighbours, and to about 0.03 electron. A positive imbalance makes Vzz more positive, but uneven p orbitals, which aren't counted, often outweigh it.", "The gradient at Ir is less sure than the known error says.", "At Y, Mg and Ga, a coarser mesh of k-points may change the gradient by up to a quarter, or by 0.04 × 10²¹ V/m² where it is small."]}, "run_times": {"this_property": ["r²SCAN single point with electric field gradients (6 atoms, 4,500 k-points): 3.7 min on 4 vCPUs (Intel Xeon).", "r²SCAN single point with electric field gradients on a coarser k-mesh as a check (6 atoms, 2,250 k-points): 73 s on 4 vCPUs (Intel Xeon).", "r²SCAN single point (6 atoms, 972 k-points): 17 s on 4 vCPUs (AMD EPYC).", "Together these used 21 vCPU-minutes."]}}